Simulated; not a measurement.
{"formula": "Ba2PdCl6", "space_group": "P2_1/c", "property": "effective masses", "method": {"name": "r²SCAN+rVV10 without spin–orbit coupling or phonons, as the bare bands' conductivity masses, averaged over each edge's carriers at 300 K", "program": "The DFT code and BoltzTraP2 26.3.1"}, "notes": ["A carrier's mass is the harmonic mean over directions.", "The distance to the next band is the least at one k-point, among the states within 0.1 eV of the edge.", "Values are capped at 50 mₑ. A heavier mass is only rough, and the interpolation's noise can make it far too light.", "Coordinates of k are in the reciprocal axes of the conventional cell.", "The remaining notes are on the crystal's structure and ground state.", "In our tests on compounds of Rh, Ir, Pd, Pt or Au with oxygen or a halogen, the gap in r²SCAN+rVV10 was typically 30 to 50% narrower than HSE06's, which may itself be too wide."], "caution": "Some of these results are doubtful; see the notes after them.", "structure": {"cell": {"a": 9.343, "b": 6.056, "c": 8.857, "beta": 90.59}, "sites": [["Ba", "4e", 0.2739, 0.0699, 0.6274], ["Pd", "2a", 0, 0, 0], ["Cl", "4e", 0.0351, 0.1905, 0.3505], ["Cl", "4e", 0.2412, 0.58, 0.4799], ["Cl", "4e", 0.4197, 0.0834, 0.3238]], "relaxed_in": "r²SCAN+rVV10", "starting_structure": "a calculated one from the Open Quantum Materials Database"}, "values": {"electron_mass_mₑ": 11, "electron_masses_by_direction_mₑ": {"along c": 6.4, "along b": 12, "along a": 44}, "electron_density_of_states_mass_mₑ": 19, "effective_density_of_conduction_states_at_300_K_per_cm3": 2.1e+21, "conduction_bottom_at": "zone-boundary point k = (0, 0.5, 0)", "distance_to_the_next_conduction_band_eV": 0.0, "hole_mass_mₑ": 4.5, "hole_masses_by_direction_mₑ": {"along c": 2.2, "along b": 5.2, "along a": "over 50"}, "hole_density_of_states_mass_mₑ": 7.5, "effective_density_of_valence_states_at_300_K_per_cm3": 5.2e+20, "valence_top_at": "zone-boundary point k = (0.5, 0, 0)", "distance_to_the_next_valence_band_eV": 0.0}, "ground_state": {"method": "r²SCAN+rVV10", "program": "dft", "energy_above_hull_meV_per_atom": 13, "magnetic_order": "none"}, "notes_on_the_results": {"notes": ["Two bands meet at the conduction bottom, to within 5 meV.", "Holes, whose edge lies at the zone-boundary point k = (0.5, 0, 0): 2.18 mₑ along c, 5.16 along b and 130 along a, with a harmonic mean of 4.54. Their density-of-states mass, with all bands and valleys, is 7.50 mₑ. At the edge's own wavevector, the next band lies 0.14 eV lower. Among the states within 0.1 eV of the edge, that vertical distance falls to zero."], "on_the_method": {"known_error": "We have no test on bands as narrow as its electrons' and holes', whose masses depend strongly on the functional, and whose real carriers often hop as small polarons."}}, "run_times": {"this_property": ["r²SCAN+rVV10 single point with band energies, 5 runs (18 atoms, 24 k-points): from 13 s (bands at 39 k-points) to 87 s (bands at 320 k-points) on 16 vCPUs (Intel Xeon), summing to 4.0 min.", "r²SCAN+rVV10 single point with band energies (18 atoms, 24 k-points, bands at 1 k-point): 24 s on 4 vCPUs (Intel Xeon).", "BoltzTraP2, band interpolation and Boltzmann transport (18 atoms, 9 bands, 531 irreducible k-points): 5 s on 4 vCPUs (Intel Xeon).", "Together these used 66 vCPU-minutes."]}}